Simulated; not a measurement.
{"series": "ZnO with n Sn on cation sites and n cation vacancies, in a cell of 48 formula units, stress-free", "what_changes": "the number n", "about": "These values are gathered from the members' own records, and the series may have further members that aren't given here. A pair of members is compared in the methods that have both. The methods disagree on it if two put it in opposite orders, each by more than any stated margin, and it's otherwise too close to tell if one is within that margin. Signs are counted likewise. A percentage is null where the mean size is within the margin. Agreement between methods doesn't show that they're right.", "quantities": [{"quantity": "the rock salt phase's energy over the wurtzite phase's, in meV per formula unit", "methods_and_checks": ["DFT, from structures that the learned potential PET-MAD proposed. Each semilocal functional has its own relaxations, and any other method is a single point on those of r²SCAN+rVV10. Rock salt's cations are always quasi-random. The nearest checks against measurements follow, for r²SCAN+rVV10. The dopant's share past which rock salt is lower than wurtzite, against where it first appears in films: 33% off on 4 values (mark 25%). This missed our marks. It's 49% against 35 to 40% in AlScN, 37% against 58% in ZnMgO, and 19% against 30% in AlCrN."], "members": [{"member": "n = 0 (Zn48O48)", "r²SCAN+rVV10": 151.7, "r²SCAN": 205.9, "PBEsol": 224.2, "LDA": 216.7, "HSE06": 263.4, "RPA@r²SCAN": 161.8}, {"member": "n = 1 (Zn46SnO48)", "r²SCAN+rVV10": 108.7, "r²SCAN": 161.9, "PBEsol": 180.9, "LDA": 170.9, "HSE06": 217.6}, {"member": "n = 2 (Zn44Sn2O48)", "r²SCAN+rVV10": 70.7, "r²SCAN": 121.5, "PBEsol": 140.9, "LDA": 129.1, "HSE06": 174.4}], "agreement": {"margin": 2.0, "all methods": {"on_each_member's_sign": {"agree": 3, "disagree": 0}, "on_each_pair's_order": {"agree": 3, "disagree": 0}}, "r²SCAN against r²SCAN+rVV10": {"on_each_member's_sign": {"agree": 3, "disagree": 0}, "on_each_pair's_order": {"agree": 3, "disagree": 0}, "mean_difference": 52.7, "mean_absolute_difference_as_percent_of_the_mean_size": 47.8, "mean_absolute_difference_in_changes_between_members_as_percent_of_their_mean_size": 4.2}, "PBEsol against r²SCAN+rVV10": {"on_each_member's_sign": {"agree": 3, "disagree": 0}, "on_each_pair's_order": {"agree": 3, "disagree": 0}, "mean_difference": 71.6, "mean_absolute_difference_as_percent_of_the_mean_size": 64.9, "mean_absolute_difference_in_changes_between_members_as_percent_of_their_mean_size": 2.8}, "LDA against r²SCAN+rVV10": {"on_each_member's_sign": {"agree": 3, "disagree": 0}, "on_each_pair's_order": {"agree": 3, "disagree": 0}, "mean_difference": 61.9, "mean_absolute_difference_as_percent_of_the_mean_size": 56.1, "mean_absolute_difference_in_changes_between_members_as_percent_of_their_mean_size": 8.1}, "HSE06 against r²SCAN+rVV10": {"on_each_member's_sign": {"agree": 3, "disagree": 0}, "on_each_pair's_order": {"agree": 3, "disagree": 0}, "mean_difference": 108.0, "mean_absolute_difference_as_percent_of_the_mean_size": 97.9, "mean_absolute_difference_in_changes_between_members_as_percent_of_their_mean_size": 9.9}}}, {"quantity": "the wurtzite phase's gap, in eV", "methods_and_checks": ["DFT, from structures that the learned potential PET-MAD proposed. Each semilocal functional has its own relaxations, and any other method is a single point on those of r²SCAN+rVV10. The gap counts a defect's level. The nearest checks against measurements follow. The HSE06 gap, against AlScN, AlBN, AlYN and ZnMgO films: 12% off on 13 values (mark 10%); the changes are 39% off; 7 of 8 go the right way. This missed our marks."], "members": [{"member": "n = 0 (Zn48O48)", "r²SCAN+rVV10": 1.21, "r²SCAN": 1.26, "PBEsol": 0.72, "LDA": 0.81, "HSE06": 2.57, "G₀W₀@r²SCAN": 3.09}, {"member": "n = 1 (Zn46SnO48)", "r²SCAN+rVV10": 0.9, "r²SCAN": 0.92, "PBEsol": 0.41, "LDA": 0.48, "HSE06": 2.17}, {"member": "n = 2 (Zn44Sn2O48)", "r²SCAN+rVV10": 0.95, "r²SCAN": 0.98, "PBEsol": 0.46, "LDA": 0.53, "HSE06": 2.21}], "agreement": {"margin": 0.03, "all methods": {"on_each_member's_sign": {"agree": 3, "disagree": 0}, "on_each_pair's_order": {"agree": 3, "disagree": 0}}, "r²SCAN against r²SCAN+rVV10": {"on_each_member's_sign": {"agree": 3, "disagree": 0}, "on_each_pair's_order": {"agree": 3, "disagree": 0}, "mean_difference": 0.0333, "mean_absolute_difference_as_percent_of_the_mean_size": 3.3, "mean_absolute_difference_in_changes_between_members_as_percent_of_their_mean_size": 9.7}, "PBEsol against r²SCAN+rVV10": {"on_each_member's_sign": {"agree": 3, "disagree": 0}, "on_each_pair's_order": {"agree": 3, "disagree": 0}, "mean_difference": -0.49, "mean_absolute_difference_as_percent_of_the_mean_size": 48.0, "mean_absolute_difference_in_changes_between_members_as_percent_of_their_mean_size": 0.0}, "LDA against r²SCAN+rVV10": {"on_each_member's_sign": {"agree": 3, "disagree": 0}, "on_each_pair's_order": {"agree": 3, "disagree": 0}, "mean_difference": -0.413, "mean_absolute_difference_as_percent_of_the_mean_size": 40.5, "mean_absolute_difference_in_changes_between_members_as_percent_of_their_mean_size": 6.5}, "HSE06 against r²SCAN+rVV10": {"on_each_member's_sign": {"agree": 3, "disagree": 0}, "on_each_pair's_order": {"agree": 3, "disagree": 0}, "mean_difference": 1.3, "mean_absolute_difference_as_percent_of_the_mean_size": 127.1, "mean_absolute_difference_in_changes_between_members_as_percent_of_their_mean_size": 32.3}}}, {"quantity": "the barrier to uniform reversal by the layered hexagonal structure, in meV per formula unit", "methods_and_checks": ["DFT, from structures that the learned potential PET-MAD proposed. Each semilocal functional has its own relaxations, and any other method is a single point on those of r²SCAN+rVV10. A barrier is its top over the starting state, so it leaves out the larger climb from any lower structure on the way. Barriers have no measured values. The nearest checks against measurements follow, for r²SCAN+rVV10. The steepest slope of a uniform reversal's energy against its polarisation, in stress-free cells, against alloy films' coercive fields: 4.0 times as large on 9 values (mark 50%). This missed our marks. In clamped AlScN it's 6 times. Films switch by nuclei and moving walls. That slope's relative changes, against those of coercive fields: the changes are 39% off; 12 of 14 go the right way. This met our marks."], "members": [{"member": "n = 0 (Zn48O48)", "r²SCAN+rVV10": 107.6, "r²SCAN": 118.8, "PBEsol": 121.7, "LDA": 124.4, "HSE06": 131.2, "RPA@r²SCAN": 106.7}, {"member": "n = 1 (Zn46SnO48)", "r²SCAN+rVV10": 76.1, "r²SCAN": 86.8, "PBEsol": 91.2, "LDA": 92.1, "HSE06": 97.3}, {"member": "n = 2 (Zn44Sn2O48)", "r²SCAN+rVV10": 58.0, "r²SCAN": 67.0, "PBEsol": 71.8, "LDA": 72.4, "HSE06": 74.8}], "agreement": {"margin": 2.0, "all methods": {"on_each_member's_sign": {"agree": 3, "disagree": 0}, "on_each_pair's_order": {"agree": 3, "disagree": 0}}, "r²SCAN against r²SCAN+rVV10": {"on_each_member's_sign": {"agree": 3, "disagree": 0}, "on_each_pair's_order": {"agree": 3, "disagree": 0}, "mean_difference": 10.3, "mean_absolute_difference_as_percent_of_the_mean_size": 12.8, "mean_absolute_difference_in_changes_between_members_as_percent_of_their_mean_size": 4.4}, "PBEsol against r²SCAN+rVV10": {"on_each_member's_sign": {"agree": 3, "disagree": 0}, "on_each_pair's_order": {"agree": 3, "disagree": 0}, "mean_difference": 14.3, "mean_absolute_difference_as_percent_of_the_mean_size": 17.8, "mean_absolute_difference_in_changes_between_members_as_percent_of_their_mean_size": 2.6}, "LDA against r²SCAN+rVV10": {"on_each_member's_sign": {"agree": 3, "disagree": 0}, "on_each_pair's_order": {"agree": 3, "disagree": 0}, "mean_difference": 15.7, "mean_absolute_difference_as_percent_of_the_mean_size": 19.5, "mean_absolute_difference_in_changes_between_members_as_percent_of_their_mean_size": 4.8}, "HSE06 against r²SCAN+rVV10": {"on_each_member's_sign": {"agree": 3, "disagree": 0}, "on_each_pair's_order": {"agree": 3, "disagree": 0}, "mean_difference": 20.5, "mean_absolute_difference_as_percent_of_the_mean_size": 25.5, "mean_absolute_difference_in_changes_between_members_as_percent_of_their_mean_size": 13.7}}}, {"quantity": "the barrier on the lowest free path found, in meV per formula unit", "methods_and_checks": ["DFT, from structures that the learned potential PET-MAD proposed. Each semilocal functional has its own relaxations, and any other method is a single point on those of r²SCAN+rVV10. A barrier is its top over the starting state, so it leaves out the larger climb from any lower structure on the way. On a free path the rows of atoms needn't reverse in step, so its barrier depends on the cell's size. The main method is r²SCAN+rVV10. The other methods have only the saddle that is highest in the main one. Barriers have no measured values. The nearest checks against measurements follow, for r²SCAN+rVV10. The steepest slope of a uniform reversal's energy against its polarisation, in stress-free cells, against alloy films' coercive fields: 4.0 times as large on 9 values (mark 50%). This missed our marks. In clamped AlScN it's 6 times. Films switch by nuclei and moving walls. That slope's relative changes, against those of coercive fields: the changes are 39% off; 12 of 14 go the right way. This met our marks."], "members": [{"member": "n = 0 (Zn48O48)", "r²SCAN+rVV10": 66.9, "r²SCAN": 61.9, "PBEsol": 59.8, "LDA": 67.2, "HSE06": 55.7}, {"member": "n = 1 (Zn46SnO48)", "r²SCAN+rVV10": 55.4, "r²SCAN": 51.0, "PBEsol": 49.3, "LDA": 55.8, "HSE06": 45.6}, {"member": "n = 2 (Zn44Sn2O48)", "note": "Its own record lists a doubt. In PBEsol and LDA no saddle was found near the free path's top, so it has no value there.", "r²SCAN+rVV10": 52.5, "r²SCAN": 46.9, "HSE06": 39.8}], "agreement": {"margin": 2.0, "all methods": {"on_each_member's_sign": {"agree": 3, "disagree": 0}, "on_each_pair's_order": {"agree": 3, "disagree": 0}}, "r²SCAN against r²SCAN+rVV10": {"on_each_member's_sign": {"agree": 3, "disagree": 0}, "on_each_pair's_order": {"agree": 3, "disagree": 0}, "mean_difference": -5.0, "mean_absolute_difference_as_percent_of_the_mean_size": 8.6, "mean_absolute_difference_in_changes_between_members_as_percent_of_their_mean_size": 8.3}, "HSE06 against r²SCAN+rVV10": {"on_each_member's_sign": {"agree": 3, "disagree": 0}, "on_each_pair's_order": {"agree": 3, "disagree": 0}, "mean_difference": -11.2, "mean_absolute_difference_as_percent_of_the_mean_size": 19.3, "mean_absolute_difference_in_changes_between_members_as_percent_of_their_mean_size": 20.1}, "PBEsol against r²SCAN+rVV10": {"on_each_member's_sign": {"agree": 2, "disagree": 0}, "on_each_pair's_order": {"agree": 1, "disagree": 0}, "mean_difference": -6.6, "mean_absolute_difference_as_percent_of_the_mean_size": 10.8, "mean_absolute_difference_in_changes_between_members_as_percent_of_their_mean_size": 8.7}, "LDA against r²SCAN+rVV10": {"on_each_member's_sign": {"agree": 2, "disagree": 0}, "on_each_pair's_order": {"agree": 1, "disagree": 0}, "mean_difference": 0.35, "mean_absolute_difference_as_percent_of_the_mean_size": 0.6, "mean_absolute_difference_in_changes_between_members_as_percent_of_their_mean_size": 0.9}}}, {"quantity": "the polarisation that reverses by the layered hexagonal structure, in μC/cm²", "methods_and_checks": ["DFT, from structures that the learned potential PET-MAD proposed. Each semilocal functional has its own relaxations, and any other method is a single point on those of r²SCAN+rVV10. The nearest checks against measurements follow, for r²SCAN+rVV10. The polarisation, against the remanent one of AlScN, AlBN, AlYN, AlGdN, GaScN and ZnMgO films: 7% off on 15 values (mark 10%); the changes are 37% off; 6 of 6 go the right way. This met our marks."], "members": [{"member": "n = 0 (Zn48O48)", "r²SCAN+rVV10": 85.4, "r²SCAN": 84.9, "PBEsol": 85.6, "LDA": 88.3}, {"member": "n = 1 (Zn46SnO48)", "r²SCAN+rVV10": 80.6, "r²SCAN": 80.2, "PBEsol": 81.2, "LDA": 83.7}, {"member": "n = 2 (Zn44Sn2O48)", "r²SCAN+rVV10": 73.6, "r²SCAN": 73.7, "PBEsol": 75.0, "LDA": 77.0}], "agreement": {"margin": 0.3, "all methods": {"on_each_member's_sign": {"agree": 3, "disagree": 0}, "on_each_pair's_order": {"agree": 3, "disagree": 0}}, "r²SCAN against r²SCAN+rVV10": {"on_each_member's_sign": {"agree": 3, "disagree": 0}, "on_each_pair's_order": {"agree": 3, "disagree": 0}, "mean_difference": -0.267, "mean_absolute_difference_as_percent_of_the_mean_size": 0.4, "mean_absolute_difference_in_changes_between_members_as_percent_of_their_mean_size": 5.1}, "PBEsol against r²SCAN+rVV10": {"on_each_member's_sign": {"agree": 3, "disagree": 0}, "on_each_pair's_order": {"agree": 3, "disagree": 0}, "mean_difference": 0.733, "mean_absolute_difference_as_percent_of_the_mean_size": 0.9, "mean_absolute_difference_in_changes_between_members_as_percent_of_their_mean_size": 10.2}, "LDA against r²SCAN+rVV10": {"on_each_member's_sign": {"agree": 3, "disagree": 0}, "on_each_pair's_order": {"agree": 3, "disagree": 0}, "mean_difference": 3.13, "mean_absolute_difference_as_percent_of_the_mean_size": 3.9, "mean_absolute_difference_in_changes_between_members_as_percent_of_their_mean_size": 4.2}}}]}